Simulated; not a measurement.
{"formula": "Y3BiRu4O14", "space_group": "R-3m", "property": "lattice thermal conductivity", "of": {"temperature_K": 600}, "method": {"name": "the phonons' Boltzmann equation with three-phonon, four-phonon and isotope scattering but none by spins, and wave-like tunnelling between branches, on forces from r²SCAN", "program": "The DFT code, phono3py 4.13 and FourPhonon 1.3, with our own scripts for the force constants", "known_error": "Our test against measurement left out runs that failed such a check."}, "notes": ["The crystal is taken as perfectly ordered, and any mixing of its elements on one kind of site, as in a solid solution, would usually lower the conductivity, and greatly if their masses differ widely.", "Wavevectors q are in the reciprocal axes of the conventional cell.", "The vibrations are calculated without spin–orbit coupling, which can shift them with such heavy atoms.", "The remaining notes are on the crystal's structure and ground state.", "The magnetic orders were compared without spin–orbit coupling, which is strong on Ru, and can change which is lowest.", "r²SCAN can choose the wrong magnetic order, or give one to a crystal that really has none."], "caution": "Some of these results are doubtful; see the notes after them.", "structure": {"cell": {"a": 7.222, "c": 17.611}, "sites": [["Y", "9d", 0.5, 0, 0.5], ["Bi", "3a", 0, 0, 0], ["Ru", "3b", 0, 0, 0.5], ["Ru", "9e", 0.5, 0, 0], ["O", "6c", 0, 0, 0.129], ["O", "18h", 0.1377, 0.8623, 0.6956], ["O", "18h", 0.1402, 0.8598, 0.4453]], "relaxed_in": "r²SCAN", "starting_structure": "a calculated one from the Materials Project"}, "values": {"conductivity_W_per_m_K": null}, "ground_state": {"method": "r²SCAN", "program": "dft", "energy_above_hull_meV_per_atom": 4, "magnetic_order": "antiferromagnetic"}, "notes_on_the_results": {"notes": ["The conductivity isn't settled, since the fitted force constants miss the cubic forces by 27.0%, where the limit is 25%. That is a failure of the fit, which in a magnet or a metal can come of the electrons changing their state as the atoms move.", "The solution itself came to 1.55 W/(m K), as a mean over directions. That and the figures below may be far off, and count as no values. The force constants were fitted to the forces in 32 randomly displaced supercells, without the long-range forces of Born charges, for which the crystal's gap in r²SCAN is too narrow.", "By direction, the solution came to 1.44 W/(m K) in the plane of a and b, and 1.78 along c.", "The forces are those of the antiferromagnetic state that was calculated, at 0 K. Its spins then have less symmetry than the crystal, so the fit averages the force constants over their domains, and misses the harmonic forces by 5.0%. Heat that the spins carry is left out, and so is their scattering of phonons. That scattering would lower the lattice's part, above all where the spins are disordered. In our test at 300 K, MnF₂, MnO and MnTe, and NiO and Fe₂O₃ with a U, came out at 0.7 to 1.4 times their measured conductivities, but Cr₂O₃ at 3.4 times.", "The heat capacity is 3.21 MJ/(m³ K). In displacements as large as classical thermal motion's, the cubic forces are 20% of the harmonic ones. The strongest bonds set that figure, which says little of a loosely held atom. Over all the modes, most of which carry little heat, the phonons' widths are on average 7.6% of their frequencies. Four-phonon collisions make 25% of the scattering of those that carry the heat.", "Half of the heat is carried by phonons below 76 cm⁻¹, and nine tenths below 354, in a spectrum that reaches 693. Half is carried by free paths of over 3.5 nm, in modes that hold 0.58% of the heat capacity. Half is carried by phonons that are faster than 2.7 km/s, and half by those that live longer than 1.1 ps. These medians follow whichever modes still carry the heat, so more scattering can raise them.", "By frequency, in steps of 100 cm⁻¹ from zero, the shares of the heat are 63, 18, 8, 2, 2 and 4%, with 2% above 600. By branch, counted from the lowest at each wavevector, the first 6 carry 22, 21, 6, 4, 5 and 7%, and the other 60 together 35%.", "These are the 8 modes with the largest shares of the heat on this mesh of 225 wavevectors, each with its number of equivalent wavevectors, its frequency, speed and lifetime, and their joint share: branch 1 at q = (0, 0, 1/3), ×2, 22 cm⁻¹, 3.4 km/s, 54 ps, 10.8%; branch 2 at q = (0, 0, 1/3), ×2, 22 cm⁻¹, 3.4 km/s, 54 ps, 10.8%; branch 1 at q = (1/5, 0, 0), ×6, 37 cm⁻¹, 2.8 km/s, 6.2 ps, 4.7%; branch 2 at q = (1/5, 0, 1/3), ×6, 43 cm⁻¹, 3.0 km/s, 5.5 ps, 3.8%; branch 5 at q = (1/5, 0, 0), ×6, 76 cm⁻¹, 5.6 km/s, 1.1 ps, 3.3%; branch 6 at q = (0, 1/5, 1/3), ×6, 84 cm⁻¹, 5.5 km/s, 1.3 ps, 3.1%; branch 1 at q = (0, 1/5, 1/3), ×6, 42 cm⁻¹, 2.7 km/s, 4.1 ps, 2.5%; branch 6 at q = (1/5, 0, 1/3), ×6, 83 cm⁻¹, 5.2 km/s, 0.92 ps, 2.0%. The modes nearest Γ also stand for the longer waves that the mesh misses, so their shares, and those of the lowest frequencies, depend on the mesh. The four-phonon rates are sampled at random, so the lifetime and share of a mode that is scattered mostly that way can be far off.", "It would be 36% higher without four-phonon scattering, the same with one isotope of each element, and the same by relaxation times. Tunnelling between modes gives 43% of it, or 0.67 W/(m K), which is left out of the shares of the heat above. Our own correction for the longest sound waves, which phono3py's mesh samples poorly, gives 6% of the conductivity. In grains of 100 nm, whose walls scatter every phonon, it is 1.39 W/(m K), or 90% as much. That includes 0.67 W/(m K) of tunnelling, which was calculated again with the walls' scattering added to the modes' widths. Of the heat in those grains, tunnelling aside, half is carried below 83 cm⁻¹ and nine tenths below 420, and the lowest three branches carry 39%. Tunnelling isn't calculated again for the mean values without four-phonon scattering and with one isotope of each element, but is held at 0.67 W/(m K).", "By the fitted force constants, the lowest optical mode at Γ is 52 cm⁻¹, moving the atoms mostly perpendicular to c, with 63% of its kinetic energy on Bi and 29% on Y; and the lowest mode of the waves that double the cell, at q = (1/2, 0, 1/2), is 50 cm⁻¹, moving the atoms mostly perpendicular to c, with 83% of its kinetic energy on Bi and 16% on Y. A mode can be low because its atoms are heavy, so these shares needn't show which atom is held most loosely.", "At 600 K its phonons are strongly damped. Heat then also shifts their frequencies, which is left out, and can change the value by a third or more.", "A separate calculation of its harmonic spectrum, by frozen waves, found no imaginary mode at its own wavevectors.", "The remaining notes are on the crystal's structure and ground state.", "In its magnetic order, a distortion shifts atoms by up to 0.06 Å, which is averaged out in the structure that is given.", "The ground state's band edges weren't searched for again with spin–orbit coupling, so its gap with that may be too wide.", "Without a U, the gap in r²SCAN of a compound with moments on an open d shell can be several times too narrow."]}, "run_times": {"this_property": ["Drawing of randomly displaced supercells: 3 s on 4 vCPUs (AMD EPYC).", "r²SCAN single point, 36 runs (spin-polarised): from 3.4 min (132 atoms, 12 k-points) to 27 min (220 atoms, 20 k-points) on 16 vCPUs (AMD EPYC), summing to 6.0 h.", "phono3py and FourPhonon, phonon Boltzmann transport with three-phonon scattering and randomly sampled four-phonon processes, after a fit of force constants to given forces (22 atoms, 225 three-phonon q-points): 1.9 min on 16 vCPUs (AMD EPYC).", "Together these used 97 vCPU-hours."]}}